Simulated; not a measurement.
{"formula": "Be4B", "space_group": "P4/nmm", "property": "relaxed structure and ground state", "method": {"name": "PBE0", "program": "dft", "in_general": "The crystal is relaxed with density functional theory in a plane-wave PAW code, using PBE0, a hybrid functional with a quarter of exact exchange, with spin. DFT starts from a learned potential's guess (PET-MAD or PET-OMat) where that lies near the starting structure, and from the starting structure too where the guess goes far. A few collinear magnetic orders are tried wherever a moment survives, and the relaxation keeps the starting symmetry unless such an order lowers it. All this is at 0 K, for perfectly ordered crystals, without zero-point energy, spin–orbit coupling, a Hubbard U or long-range dispersion forces. Here r²SCAN relaxes each crystal first and searches its magnetic orders. PBE0 then relaxes it again on a coarser k-mesh, and its energy is corrected to the usual mesh by the change that r²SCAN shows between the two. In HSE06, where we tested it, that leaves an error of about 2 meV per atom in an insulator, and up to 20 in a metal. Where both functionals give a crystal no moments and a gap of over 0.15 eV, and r²SCAN shows that the coarser mesh displaces its structure, that is corrected in the same way."}, "notes": ["PBE0 began from r²SCAN's result, and ran on a coarser k-mesh. Its energy is corrected to the usual mesh by the change that r²SCAN shows between the two, which in a metal leaves it uncertain by 5 to 20 meV per atom."], "structure": {"origin_choice": 2, "cell": {"a": 3.338, "c": 7.005}, "sites": [["Be", "2a", 0.75, 0.25, 0], ["Be", "2c", 0.25, 0.25, 0.4785], ["Be", "4f", 0.75, 0.25, 0.3033], ["B", "2c", 0.25, 0.25, 0.1696]], "relaxed_in": "PBE0", "starting_structure": "a measured one from the Crystallography Open Database", "before_relaxation": {"space_group": "P4/nmm", "origin_choice": 2, "cell": {"a": 3.369, "c": 7.05}, "sites": [["Be", "2a", 0.75, 0.25, 0], ["Be", "2c", 0.25, 0.25, 0.481], ["Be", "4f", 0.75, 0.25, 0.304], ["B", "2c", 0.25, 0.25, 0.169]]}}, "values": {"volume_Å3_per_atom": 7.81, "density_g_per_cm3": 1.99, "formation_energy_eV_per_atom": -0.011, "band_gap_eV": 0.0, "magnetic_order": "none"}, "measured": ["Measured at an unlisted temperature: a = 3.369 Å and c = 7.050 Å (Becher and Schäfer, Zeitschrift für anorganische und allgemeine Chemie, 1962; COD 1511458). The relaxed volume is 2.5% smaller. In the measured cell, the relaxed fractional coordinates put every atom within 0.02 Å of its measured place."], "notes_on_the_results": {"notes": ["Relaxed Be₄B: space group P4/nmm, 10 atoms in the primitive cell, 7.81 Å³ per atom, 1.99 g/cm³", "Neighbours: Be1 has 4 B at 2.05 Å and 6 Be (2 at 2.12 and 4 at 2.36 Å) [BeB₄ tetrahedron]. Be2 has 12 Be (4 at 2.07, 4 at 2.26 and 4 at 2.38 Å) and 1 B at 2.16 Å. Be3 has 2 B at 1.91 Å and 9 Be at 2.07 to 2.36 Å. B has 9 Be (4 at 1.91, 4 at 2.05 and 1 at 2.16 Å).", "Formation energy: −0.011 eV per atom, from hcp Be (space group P6_3/mmc) and α-rhombohedral B (space group R-3m).", "Magnetism: no moments.", "r²SCAN had relaxed the crystal to 7.85 Å³ per atom.", "Band gap (PBE0): none, so it is a metal."]}, "run_times": {"this_calculation": ["r²SCAN single point, 6 runs (10 atoms): from 5 s (1,152 k-points) to 22 s (128 k-points, spin-polarised) on 4 vCPUs (Intel Xeon), summing to 65 s.", "r²SCAN relaxation (10 atoms, 486 k-points, 5 steps): 5 s on 4 vCPUs (Intel Xeon).", "r²SCAN relaxation (10 atoms, 1,152 k-points, 6 steps): 12 s on 16 vCPUs (Intel Xeon).", "PBE0 relaxation (10 atoms, 144 k-points, 5 steps): 1.9 min on 16 vCPUs (Intel Xeon).", "Together these used 39 vCPU-minutes."]}}